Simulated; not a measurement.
{"formula": "Ti2VFe3", "space_group": "P4/mmm", "property": "orbital make-up of the electronic states", "method": {"name": "r²SCAN, with Löwdin's projections of the states", "program": "our DFT code", "known_error": "In our tests on 61 crystals, our DFT code and VASP agreed within 0.05 eV on a centre and 1 point on a share nine times in ten, but another choice of orbitals often changes a share by 10 to 60% of itself, and typically moves a centre by 0.1 eV, or by 0.3 for an early metal's d and 0.7 for a metal's p."}, "notes": ["Our DFT code projects the states on free atoms' orbitals, made orthogonal by Löwdin's method, and our own script averages over energy, so counts and shares are approximate.", "A shell's centre is the mean energy of the middle 80% of its filled states, over all its element's atoms, and its marks are the means around their 10% and 90% points. Its count includes its share of the bonds, so a formally empty shell has one too.", "Energies are from the Fermi level, and states are counted down to −12 eV, or −17 for Ti 3d and V 3d. A shell may have gaps between its marks, so its centre is a mean and needn't be a level. Weight in a distant band can pull a mark far out, and the centre too.", "Densities of states are of both spins, and are converged to about 5%, except beside narrow peaks and in dips. Those at the Fermi level are averaged over about 0.1 eV, so beside a steep edge they take in its tail.", "The rest of the states lies in shells that aren't named, such as most elements' outer s, or in no orbital, as between the atoms. Most metals' empty p shells aren't projected on, so their neighbours' counts and shares take in part of that weight.", "The remaining notes are on the crystal's structure and ground state.", "r²SCAN puts the magnetic metals Cr, Fe and Co too low in energy beside many of their compounds, so one that has been made can seem unstable, most of all where that element is among its competing phases.", "r²SCAN can give a metal moments that are too large, or that the real one lacks, and can choose the wrong order."], "values": {"filled_shells": {"Ti 3d": {"electrons_per_atom": 2.9, "centre_eV": -2.04, "lower_mark_eV": -3.8, "upper_mark_eV": -0.6}, "V 3d": {"electrons_per_atom": 3.9, "centre_eV": -2.36, "lower_mark_eV": -4.1, "upper_mark_eV": -0.8}, "Fe 3d": {"electrons_per_atom": 6.8, "centre_eV": -2.46, "lower_mark_eV": -3.9, "upper_mark_eV": -0.8}}, "states_at_the_fermi_level_per_eV_per_atom": 0.59, "mean_states_per_eV_per_atom_in_ranges_from_the_fermi_level": {"−1.5 to 0 eV": 1.01, "−0.3 to 0 eV": 0.55, "0 to 0.3 eV": 0.63, "0 to 1.5 eV": 1.03}, "shares_at_the_fermi_level_percent": {"Fe 3d": 46, "Ti 3d": 22, "V 3d": 13, "the rest": 19}, "states_at_the_fermi_level_per_eV_per_atom_of_its_element": {"Ti 3d": 0.38, "V 3d": 0.46, "Fe 3d": 0.55}}, "structure": {"cell": {"a": 2.977, "c": 8.987}, "sites": [["Ti", "2g", 0, 0, 0.3336], ["V", "1a", 0, 0, 0], ["Fe", "1d", 0.5, 0.5, 0.5], ["Fe", "2h", 0.5, 0.5, 0.158]], "relaxed_in": "r²SCAN", "starting_structure": "a calculated one from the Alexandria database"}, "ground_state": {"method": "r²SCAN", "program": "our DFT code", "energy_above_hull_meV_per_atom": 20, "magnetic_order": "ferrimagnetic"}, "notes_on_the_results": {"notes": ["Within 1.5 eV of the Fermi level the density of states, per eV and atom and averaged over about 0.1 eV, is highest (1.48) at the upper end of that range. Within 1.5 eV of the Fermi level it is lowest (0.54) at −0.15 eV."]}, "run_times": {"this_property": ["Our DFT code, r²SCAN single point with density of states (6 atoms, 576 k-points, 3,872-point k-mesh for the density of states, spin-polarised): 31 s on 16 vCPUs (AMD EPYC)."]}}